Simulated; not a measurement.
{"formula": "La2FeCo2", "space_group": "Immm", "property": "magnetocrystalline anisotropy and orbital moments", "method": {"name": "r²SCAN with spin–orbit coupling, in the projected form, by second variation, summed by tetrahedra, without the spins' canting", "program": "dft", "known_error": "On 20 ferromagnetic metals in our tests, given their measured structures and orders, it had the measured easy direction for 16 and the anisotropy constant within a factor of two for 10, but another order can reverse its sign. r²SCAN has no unique form for spins that can tilt. On 60 random magnets with small cells, in the DFT code but with smearing, older PAW data and coarser k-meshes, the spin–orbit part in its multicollinear form, which we trust less, differed from the projected form's by a median of 21%, and had the other sign for 6."}, "notes": ["These values belong to the calculated collinear order, which may well not be the real one, and another order would have others.", "The anisotropy is for 0 K, and includes the dipolar energy. We haven't tested the orbital moments against measurements.", "The remaining notes are on the crystal's structure and ground state.", "r²SCAN puts the magnetic metals Cr, Fe and Co too low in energy beside many of their compounds, so one that has been made can seem unstable, most of all where that element is among its competing phases.", "r²SCAN can give a metal moments that are too large, or that the real one lacks, and can choose the wrong order."], "caution": "The crystal's structure or ground state is in some doubt; see the notes after the results.", "values": {"anisotropy_constant_MJ_per_m3": 0.6, "anisotropy_energy_meV_per_magnetic_atom": 0.13, "easy_axis": "[0 −0.53 1]", "direction_is_clear_of_the_k_point_error": true, "orbital_moments_μB": {"spins along [0 −0.53 1]": {"La": -0.01, "Fe": 0.052, "Co": 0.066}, "spins along a": {"La": -0.011, "Fe": 0.056, "Co": 0.06}}}, "structure": {"cell": {"a": 3.873, "b": 5.769, "c": 9.031}, "sites": [["La", "4i", 0, 0, 0.3033], ["Fe", "2b", 0, 0.5, 0.5], ["Co", "4g", 0, 0.2403, 0]], "relaxed_in": "r²SCAN", "starting_structure": "a calculated one from the Alexandria database"}, "ground_state": {"method": "r²SCAN", "program": "dft", "energy_above_hull_meV_per_atom": 202, "magnetic_order": "antiferromagnetic"}, "notes_on_the_results": {"notes": ["In the calculated order, spins are parallel out to 2.77 Å, and opposed in all of the Co–Co pairs at 3.00 Å and in none at 3.87 Å. The real crystal's pattern can be another.", "Spin–orbit coupling is added to the collinear state by second variation. In r²SCAN the spin moments within atomic spheres are La ±0.14, Fe ±2.83, Co ±1.36 μB. The magnetic atoms are taken to be those of Fe and Co.", "The easiest direction is [0 −0.53 1]. Spins along a cost 0.127 meV per magnetic atom more, and along [0 1 0.22], the hardest, 0.130. The barrier between the first two is K = 0.60 MJ/m³, to within about 0.03 from the k-points and how they are summed. The order has less symmetry than the crystal, and this is for the domain whose spins are reversed by the shortest step along [1 1 −1] and kept by that along [111].", "In meV per magnetic atom, the energy along a less that along [0 −0.53 1] is made of +0.187 from spin–orbit coupling in second variation with smearing, −0.011 from removing the smearing and −0.049 from the dipolar fields between the atoms (without a sample's shape). Half the change in each element's spin–orbit energy is La +0.077, Fe +0.087, Co +0.018. That splits what two elements cause together equally between them, and would add up to the first part if second order were exact.", "Orbital moments are means over a site's atoms, projected on orthogonalised (Löwdin) atomic orbitals, in second variation, and positive where parallel to the atom's spin.", "The dipolar part is summed over the spin density of the run without spin–orbit coupling. It leaves out each atom's field on itself, taking an atom to be all the points that lie nearest to it. With touching spheres as the atoms, it would be −0.053 meV per magnetic atom, in place of −0.049.", "In its projected form, r²SCAN sees the spin density only along the direction that is being tested, so a tilt of the spins away from that direction has no exchange field. Symmetry lets the spins cant when they lie along some of these directions. The projected form leaves out the energy of that canting, which can exceed the whole anisotropy, and reverse its sign.", "The finest k-mesh has 1,920 points. The directions' energies are summed on it by tetrahedra, which have no smearing but converge more slowly with the k-mesh. The density, the spin and orbital moments and the elements' shares have a Gaussian smearing of 0.1 eV. The PAW data and the cutoff, of 561 eV, are the defaults of the DFT code.", "The remaining notes are on the crystal's structure and ground state.", "In its magnetic order, a distortion strains the crystal by up to 1.7% and shifts atoms by up to 0.01 Å, which is averaged out in the structure that is given."]}, "run_times": {"this_property": ["r²SCAN single point (10 atoms, 240 k-points, spin-polarised): 62 s on 8 vCPUs (Intel Xeon).", "NumPy and SciPy, dipolar sum over the spin density: 6 s on 8 vCPUs (Intel Xeon).", "r²SCAN single point with force-theorem magnetic anisotropy, continued from the converged state (10 atoms, 240 k-points, 1,920-point k-mesh for the non-self-consistent bands, spin-polarised): 15 min on 8 vCPUs (Intel Xeon).", "Together these used 2.1 vCPU-hours."]}}